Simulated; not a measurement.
{"formula": "K2EuIO6", "space_group": "Fm-3m", "property": "Bader charges", "method": {"name": "r²SCAN, with Bader's analysis of the density", "program": "our DFT code", "known_error": "In our tests on over 100 crystals, our DFT code's and VASP's mean charges of an element differed by 0.01 e in the median, and by about 0.3 e at most, in perchlorates, where our DFT code's match a calculation with all the electrons."}, "notes": ["A Bader charge is not an oxidation state: in a salt it's usually smaller, and in an alloy it also counts how the atoms share the space.", "Our own script averages the atoms' charges, and gives any maximum of the density on a bond between two like atoms of a non-metal or metalloid to those atoms.", "The values leave out spin–orbit coupling.", "The remaining notes are on the crystal's structure and ground state.", "r²SCAN puts Eu's filled 4f levels too high, which narrows the gap of a compound of divalent Eu or closes it, and its volume can be 5% too small. It also binds trivalent Eu too weakly, by about 0.6 eV for each Eu atom beyond its usual error, in our test against measurement.", "Beside the open 4f shell of trivalent Ce, Eu or Yb, the gap in r²SCAN usually opens at the 4f levels, and was 4 to 8 times too narrow in our tests on five oxides.", "r²SCAN can choose the wrong magnetic order, or give one to a crystal that really has none."], "caution": "The crystal's structure or ground state is in some doubt; see the notes after the results.", "values": {"mean_charges_e": {"K": 0.85, "Eu": 2.15, "I": 3.7, "O": -1.26}, "mean_basin_volumes_Å3": {"K": 17.4, "Eu": 14.9, "I": 8.2, "O": 14.4}}, "structure": {"cell": {"a": 8.326}, "sites": [["K", "8c", 0.25, 0.25, 0.25], ["Eu", "4a", 0, 0, 0], ["I", "4b", 0.5, 0.5, 0.5], ["O", "24e", 0.2741, 0, 0]], "relaxed_in": "r²SCAN", "starting_structure": "a guess, made by putting other elements into another crystal's structure, and relaxing or resizing it with learned potentials"}, "ground_state": {"method": "r²SCAN", "program": "our DFT code", "energy_above_hull_meV_per_atom": 0, "magnetic_order": "ferromagnetic", "kind_of_order_is_decided_in_this_method": false}, "notes_on_the_results": {"notes": ["The remaining notes are on the crystal's structure and ground state.", "Its Eu has a moment of about 6 μB, which marks it as trivalent, or nearly so. The real trivalent ion has no moment in its ground state, since its orbital moment, which is left out here, cancels its spin. r²SCAN also puts its one empty majority-spin 4f level at or just above the Fermi level, which closes any real gap or makes it far too narrow.", "The magnetic order is undecided, since the lowest states are too close to rank with confidence."]}, "run_times": {"this_property": ["Our DFT code, r²SCAN single point with Bader charges (10 atoms, 7×7×7 k-mesh, spin-polarised): 59 s on 4 vCPUs (Intel Xeon)."]}}